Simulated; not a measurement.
{"formula": "ZnCr2O4", "space_group": "Fd-3m", "property": "the elastic constants, and the bulk, shear and Young's moduli", "method": {"name": "small strains, starting from the crystal as relaxed in BLYP", "program": "our DFT code", "run_in": "BLYP", "as_run": ["Our DFT code strained the relaxed crystal, in BLYP."], "in_general": "The cell is strained slightly along each independent direction, its atoms are relaxed, and the elastic constants are read from the stresses, in the ground state's own method and magnetic order. The moduli are Hill's means for a dense polycrystal at 0 K. They say how a perfect crystal gives at first, and nothing of when it yields or breaks. Our DFT code, VASP or ABINIT gives the forces and stresses, and our own scripts fit the constants to them. Outside our DFT code they also relax the atoms, and they correct VASP's stress for its cutoff."}, "notes": ["Our DFT code strained the relaxed crystal, in BLYP."], "structure": {"origin_choice": 2, "cell": {"a": 8.472}, "sites": [["Zn", "8a", 0.125, 0.125, 0.125], ["Cr", "16d", 0.5, 0.5, 0.5], ["O", "32e", 0.2618, 0.2618, 0.2618]], "relaxed_in": "BLYP", "starting_structure": "a measured one from the Crystallography Open Database"}, "values": {"bulk_modulus_in_GPa": 166, "shear_modulus_in_GPa": 70, "Young's_modulus_in_GPa": 184}, "notes_on_the_results": {"notes": ["Elastic constants in GPa (atoms relaxed under strains of about 1%, averaged over magnetic domains): C₁₁ = 244, C₁₂ = 127, C₄₄ = 78.8.", "A polycrystal, by Hill's mean: bulk modulus 166 GPa, shear modulus 70.0 GPa, Young's modulus 184 GPa, Poisson's ratio 0.31."]}, "run_times": {"this_calculation": ["Our DFT code, BLYP relaxation in a fixed cell for the elastic constants, 5 runs (28 atoms, 64 k-points, spin-polarised): from 43 s (3 steps) to 6.0 min (5 steps) on 16 vCPUs (Intel Xeon), summing to 15 min."]}}